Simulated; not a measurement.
{"formula": "Ta3W2Fe", "space_group": "P4/mmm", "property": "magnetic ground state among collinear orders", "method": {"name": "r²SCAN", "program": "dft", "known_error": "On metals of V to Ni other than oxides and halides in our tests, it told rightly whether a magnet has a net moment or is an antiferromagnet in 82 of 96, made strong magnets' net moments 14% too large on average, and gave moments to 13 of 22 that have no magnetic order. Its competing phases and elements may have used any of our builds. Put on one zero, their energies agreed within 0.13 meV per atom in nine of ten, but about one magnetic run in fifty ended in another state."}, "notes": ["The moments are spins alone, and a site's is that within a sphere whose radius is about 0.4 of its atom's shortest bond.", "A label such as Ta2 counts that element's sites, in the structure's order.", "The values with spin–orbit coupling rest on a further run, with no atom moved and the spins started along c. All the others leave it out.", "r²SCAN puts the magnetic metals Cr, Fe and Co too low in energy beside many of their compounds, so one that has been made can seem unstable, most of all where that element is among its competing phases.", "Plain r²SCAN's moments in the antiferromagnetic metals that we tested were about right where the measured ones are large, but 1 to 2 μB too high where those are about 2 μB or less. Plain r²SCAN also gives moments, small or large, to many metals that have no magnetic order."], "caution": "Some of these results are doubtful; see the notes after them.", "structure": {"cell": {"a": 3.191, "c": 9.474}, "sites": [["Ta", "1a", 0, 0, 0], ["Ta", "2g", 0, 0, 0.3417], ["W", "2h", 0.5, 0.5, 0.1722], ["Fe", "1d", 0.5, 0.5, 0.5]], "relaxed_in": "r²SCAN", "starting_structure": "a calculated one from the Alexandria database"}, "values": {"magnetic_order": "antiferromagnetic", "kind_of_order_is_decided_in_this_method": true, "net_moment_μB_per_formula_unit": 0.0, "site_moments_μB": {"Ta2": [0.25, -0.25], "Fe": [1.75, -1.75]}, "with_spin_orbit": {"sizes_of_spin_moments_μB": {"Ta": {"from": 0.0, "to": 0.24}, "Fe": 1.75}}, "without_it_on_the_same_k_points": {"sizes_of_spin_moments_μB": {"Ta": {"from": 0.0, "to": 0.24}, "Fe": 1.75}}, "list_of_orders": [{"order": "the ground state's order (spins opposed in none of the Fe–Fe pairs at 3.19 Å, none at 4.51 Å and all at 9.47 Å)", "energy_meV_per_magnetic_atom": -17.1}, {"order": "spins opposed in none of the Fe–Fe pairs at 3.19 Å, none at 4.51 Å and half at 9.47 Å", "energy_meV_per_magnetic_atom": -8.6}, {"order": "parallel spins", "energy_meV_per_magnetic_atom": 0}, {"order": "spins opposed in half of the Fe–Fe pairs at 3.19 Å, all at 4.51 Å and all at 9.47 Å", "energy_meV_per_magnetic_atom": 92}, {"order": "spins opposed in all of the Fe–Fe pairs at 3.19 Å, none at 4.51 Å and all at 9.47 Å", "energy_meV_per_magnetic_atom": 159}]}, "ground_state": {"method": "r²SCAN", "program": "dft", "energy_above_hull_meV_per_atom": 39}, "notes_on_the_results": {"notes": ["By their coarse meshes of k-points, the list's energies can be several meV off.", "Spins are parallel out to 9.03 Å, and opposed in all of the Fe–Fe pairs at 9.47 Å and in none at 9.57 Å. The spins form alternating (001) layers, 9.5 Å apart.", "This is the lowest state found from 13 collinear starts. The list's distances and energies, per Fe, are from rougher runs with fewer k-points, on the structure relaxed from parallel spins. With the full k-points, and relaxed only where that promised a gain, this state lies 12.7 meV per Fe below parallel spins. Relaxing this order promised next to no gain, so its structure is the one to which the parallel start relaxed. The list leaves out further states, from +100 up."]}}